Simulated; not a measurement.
{"formula": "TiVRu2", "space_group": "P4/mmm", "property": "Bader charges", "method": {"name": "r²SCAN, with Bader's analysis of the density", "program": "our DFT code", "known_error": "In our tests on over 100 crystals, our DFT code's and VASP's mean charges of an element differed by 0.01 e in the median, and by about 0.3 e at most, in perchlorates, where our DFT code's match a calculation with all the electrons."}, "notes": ["A Bader charge is not an oxidation state: in a salt it's usually smaller, and in an alloy it also counts how the atoms share the space.", "Our own script averages the atoms' charges, and gives any maximum of the density on a bond between two like atoms of a non-metal or metalloid to those atoms.", "Electrons between the atoms, as in an electride, count as an atom's unless the density has a maximum there.", "The remaining notes are on the crystal's structure and ground state.", "r²SCAN can give a metal moments that are too large, or that the real one lacks, and can choose the wrong order."], "caution": "The crystal's structure or ground state is in some doubt; see the notes after the results.", "values": {"mean_charges_e": {"Ti": 1.45, "V": 1.09, "Ru": -1.27}, "mean_basin_volumes_Å3": {"Ti": 8.8, "V": 9.7, "Ru": 18.5}}, "structure": {"cell": {"a": 4.288, "c": 3.022}, "sites": [["Ti", "1a", 0, 0, 0], ["V", "1c", 0.5, 0.5, 0], ["Ru", "2e", 0, 0.5, 0.5]], "relaxed_in": "r²SCAN", "starting_structure": "a calculated one from the Alexandria database"}, "ground_state": {"method": "r²SCAN", "program": "our DFT code", "energy_above_hull_meV_per_atom": 27, "magnetic_order": "ferromagnetic", "kind_of_order_is_decided_in_this_method": false}, "notes_on_the_results": {"notes": ["The remaining notes are on the crystal's structure and ground state.", "The magnetic order is undecided, since the lowest states are too close to rank with confidence."]}, "run_times": {"this_property": ["Our DFT code, r²SCAN single point with Bader charges (4 atoms, 3,840 k-points, spin-polarised): 94 s on 4 vCPUs (Intel Xeon)."]}}